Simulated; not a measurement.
{"formula": "TmNiO3", "space_group": "Pnma", "property": "magnetic moments under pressure", "method": {"name": "r²SCAN+U (U = 2.4 eV on Ni), from cells of slightly less and more volume with the shape and atoms relaxed, at 0 K", "program": "our DFT code", "known_error": "In our tests of r²SCAN on three strongly magnetic metals, the net moment's fall with pressure was within 12% of the measured one in two of them, but three times too small in YFe₂, and in 29 crystals whose d ln m/d ln V was 1 or more, another meta-GGA found no magnetic order in half, and typically differed by a factor of two in the rest; none of those tests used our PAW files with 4f in the core."}, "notes": ["The remaining notes are on the crystal's structure and ground state.", "Tm is calculated as trivalent, with its 4f electrons held in the core, so their moment and levels are left out. Its PAW file is pslibrary's, regenerated with an added f projector that was set by agreement with VASP.", "r²SCAN+U can choose the wrong magnetic order, or give one to a crystal that really has none."], "caution": "Some of these results are doubtful; see the notes after them.", "structure": {"cell": {"a": 5.524, "b": 7.306, "c": 5.095}, "sites": [["Tm", "4c", 0.0814, 0.25, 0.4771], ["Ni", "4a", 0, 0, 0], ["O", "4c", 0.4661, 0.25, 0.6106], ["O", "8d", 0.1907, 0.5541, 0.6923]], "relaxed_in": "r²SCAN+U (U = 2.4 eV on Ni)", "starting_structure": "a calculated one from the Materials Project"}, "values": {"log_moment_slope_with_log_volume": 1.07, "hydrostatic_bulk_modulus_GPa": 196}, "ground_state": {"method": "r²SCAN+U", "program": "our DFT code", "energy_above_hull_meV_per_atom": 0, "magnetic_order_without_4f_moments": "ferromagnetic"}, "notes_on_the_results": {"notes": ["With 2% less and more volume (steps of 0.02 in ln V), and the shape and atoms relaxed, in the same magnetic order, the pressure changes by +4.11 and −3.72 GPa, which is a bulk modulus of 196 GPa. Each 1% of volume changes a by 0.35%, b by 0.30% and c by 0.36%.", "The integral of the spin density's size, which is 0.29 μB per atom, changes by −2.16% when squeezed and by +2.11% when stretched, so d ln m/d ln V is 1.07. The net moment doesn't change.", "Its elastic constants didn't settle whether the structure is mechanically stable, and these results are for it with its symmetry kept.", "The remaining notes are on the crystal's structure and ground state.", "The crystal comes out as a metal with its U, which suits insulators: a U favours moments, and an order of charges or orbitals that would open a gap can be missed."]}, "run_times": {"this_property": ["Our DFT code, r²SCAN+U relaxation in a fixed cell, 8 runs (20 atoms, 420 k-points, spin-polarised): from 22 s (1 step) to 81 s (4 steps) on 16 vCPUs (AMD EPYC), summing to 7.5 min."]}}